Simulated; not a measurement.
{"formula": "BiGa2BO6", "space_group": "C2/c", "property": "orbital make-up of the electronic states", "method": {"name": "r²SCAN, with Löwdin's projections of the states", "program": "our DFT code", "known_error": "In our tests on 61 crystals, our DFT code and VASP agreed within 0.05 eV on a centre and 1 point on a share nine times in ten, but another choice of orbitals often changes a share by 10 to 60% of itself, and typically moves a centre by 0.1 eV, or by 0.3 for an early metal's d and 0.7 for a metal's p."}, "notes": ["Our DFT code projects the states on free atoms' orbitals, made orthogonal by Löwdin's method, and our own script averages over energy, so counts and shares are approximate.", "A shell's centre is the mean energy of the middle 80% of its filled states, over all its element's atoms, and its marks are the means around their 10% and 90% points. Its count includes its share of the bonds, so a formally empty shell has one too.", "What a shell has below the lowest energy that is counted, as in the 2s bands of N, O and F, is left out, so its count can be short.", "Energies are from the valence-band top, and states are counted down to −12 eV, or −17 for Bi 6s and Ga 4s. A shell may have gaps between its marks, so its centre is a mean and needn't be a level. Weight in a distant band can pull a mark far out, and the centre too.", "The shares of the highest filled and the lowest empty state are means over any states that are degenerate with them. Those within 0.3 eV can differ, since a flatter band nearby can outweigh that state.", "The rest of the states lies in shells that aren't named, such as most elements' outer s, or in no orbital, as between the atoms.", "These states are calculated without spin–orbit coupling, which would split Bi 6p.", "The remaining notes are on the crystal's structure and ground state.", "With spin–orbit coupling a gap in r²SCAN is usually too narrow, so it needn't be nearer the real one than the gap without."], "values": {"filled_shells": {"Bi 6s": {"electrons_per_atom": 1.9, "centre_eV": -7.79, "lower_mark_eV": -9.5, "upper_mark_eV": -0.4}, "Bi 6p": {"electrons_per_atom": 1.2, "centre_eV": -3.42, "lower_mark_eV": -5.3, "upper_mark_eV": -1.6}, "Ga 4s": {"electrons_per_atom": 0.5, "centre_eV": -6.12, "lower_mark_eV": -8.0, "upper_mark_eV": -3.4}, "Ga 4p": {"electrons_per_atom": 0.8, "centre_eV": -3.84, "lower_mark_eV": -6.7, "upper_mark_eV": -1.8}, "B 2p": {"electrons_per_atom": 1.0, "centre_eV": -5.24, "lower_mark_eV": -6.8, "upper_mark_eV": -3.0}, "O 2p": {"electrons_per_atom": 4.9, "centre_eV": -2.67, "lower_mark_eV": -6.4, "upper_mark_eV": -0.7}}, "shares_within_0.3_eV_of_the_valence_band_top_percent": {"O 2p": 79, "Bi 6s": 18, "Bi 6p": 1, "the rest": 2}, "shares_within_0.3_eV_of_the_conduction_band_bottom_percent": {"Bi 6p": 56, "O 2p": 14, "Ga 4s": 8, "Ga 4p": 5, "B 2p": 3, "the rest": 14}, "shares_of_the_highest_filled_state_percent": {"O 2p": 77, "Bi 6s": 20, "the rest": 2}, "shares_of_the_lowest_empty_state_percent": {"Bi 6p": 57, "O 2p": 14, "Ga 4s": 8, "Ga 4p": 3, "B 2p": 3, "the rest": 14}}, "structure": {"cell": {"a": 10.525, "b": 8.685, "c": 6.043, "beta": 118.98}, "sites": [["Bi", "4e", 0, 0.1874, 0.25], ["Ga", "8f", 0.2026, 0.4325, 0.1399], ["B", "4e", 0, 0.8187, 0.25], ["O", "8f", 0.0853, 0.2694, 0.9799], ["O", "8f", 0.0987, 0.0841, 0.6978], ["O", "8f", 0.1662, 0.4106, 0.4136]], "relaxed_in": "r²SCAN", "starting_structure": "a calculated one from the Alexandria database"}, "ground_state": {"method": "r²SCAN", "program": "our DFT code", "energy_above_hull_meV_per_atom": 83, "magnetic_order": "none"}, "notes_on_the_results": {"notes": ["The remaining notes are on the crystal's structure and ground state.", "Without spin–orbit coupling, a wide gap in r²SCAN of an oxide of Bi is typically within about 10% of the measured edge of absorption."]}, "run_times": {"this_property": ["Our DFT code, r²SCAN single point with density of states (20 atoms, 80 k-points, 891-point k-mesh for the density of states): 38 s on 16 vCPUs (AMD EPYC)."]}}